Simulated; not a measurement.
{"formula": "Ta3NbFe2", "space_group": "P4/mmm", "property": "electric field gradients and quadrupole couplings", "method": {"name": "r²SCAN", "program": "dft", "known_error": "In our tests on 74 crystals, none a known magnet or with a U, 83 quadrupole couplings lay typically 10% from the measured ones, but small ones can be far off, and in four salts with nearly degenerate d orbitals Fe's Mössbauer splittings were mostly 1.6 to 3 times too large."}, "notes": ["The gradients are for atoms at rest. Vzz is the tensor's principal value of largest size. A coupling is the size of eQVzz/h, for the isotope's tabulated quadrupole moment Q (Stone, IAEA, INDC(NDS)-0833, 2021). A site's number counts its element's sites in the structure's order.", "Spin–orbit coupling is left out, which can move the gradients at and beside Ta. In our tests it moved some heavy elements' by next to nothing, and Bi's in Bi₂Se₃ by over half.", "The gradients are those of the magnetic state, whose order, uneven filling of the orbitals or slight distortion can give a site a gradient or an asymmetry that the structure's symmetry forbids. Where it makes a site's atoms differ, the largest is given. An NQR line leaves out the hyperfine field of that order, which would split it.", "The remaining notes are on the crystal's structure and ground state.", "r²SCAN puts the magnetic metals Cr, Fe and Co too low in energy beside many of their compounds, so one that has been made can seem unstable, most of all where that element is among its competing phases.", "r²SCAN can give a metal moments that are too large, or that the real one lacks, and can choose the wrong order."], "caution": "Some of these results are doubtful; see the notes after them.", "structure": {"cell": {"a": 3.138, "c": 9.565}, "sites": [["Ta", "1a", 0, 0, 0], ["Ta", "2g", 0, 0, 0.3159], ["Nb", "1d", 0.5, 0.5, 0.5], ["Fe", "2h", 0.5, 0.5, 0.158]], "relaxed_in": "r²SCAN", "starting_structure": "a calculated one from the Alexandria database"}, "values": {"sites": {"Ta1": {"Vzz_1e21_V_per_m2": 1.47, "asymmetry": 0.0, "isotope": "181Ta", "quadrupole_coupling_size_MHz": 113, "highest_NQR_line_MHz": 24.2}, "Ta2": {"Vzz_1e21_V_per_m2": 6.64, "asymmetry": 0.0, "isotope": "181Ta", "quadrupole_coupling_size_MHz": 509, "highest_NQR_line_MHz": 109}, "Nb": {"Vzz_1e21_V_per_m2": 4.91, "asymmetry": 0.0, "Vzz_axis": "along c", "isotope": "93Nb", "quadrupole_coupling_size_MHz": 38.0, "highest_NQR_line_MHz": 6.33}, "Fe": {"Vzz_1e21_V_per_m2": -2.17, "asymmetry": 0.0}}}, "ground_state": {"method": "r²SCAN", "program": "dft", "energy_above_hull_meV_per_atom": 72, "magnetic_order": "antiferromagnetic", "kind_of_order_is_decided_in_this_method": false}, "notes_on_the_results": {"notes": ["By Löwdin's projections, Nb's d orbitals hold 4.46 electrons, and dxy + dx²−y² − (dxz + dyz)/2 − dz² is −0.01, with z along the axis of Vzz. These counts move charge from anions to cations, so they compare only between sites with like neighbours, and to about 0.03 electron. A positive imbalance makes Vzz more positive, but uneven p orbitals, which aren't counted, often outweigh it.", "At Ta1, Ta2 and Fe, a coarser mesh of k-points may change the gradient by up to a quarter, or by 0.04 × 10²¹ V/m² where it is small.", "The remaining notes are on the crystal's structure and ground state.", "The magnetic order is undecided, since the lowest states are too close to rank with confidence."]}, "run_times": {"this_property": ["r²SCAN single point with electric field gradients, 2 runs (12 atoms, spin-polarised): 18 s (484 k-points) and 35 s (968 k-points) on 16 vCPUs (AMD EPYC).", "r²SCAN single point (12 atoms, 484 k-points, spin-polarised): 22 s on 16 vCPUs (AMD EPYC).", "Together these used 20 vCPU-minutes."]}}